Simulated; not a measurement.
{"material": "amorphous SiO₂/largely crystalline HfO₂ with an oxide layer of 50% Nb and 50% Tb", "family": "dipole layers between amorphous silica and largely crystalline hafnia", "design": {"dopant": "Nb", "codopant": "Tb", "share": 50}, "added_cations_1e14_per_cm2": {"Nb": 3.63, "Tb": 3.63}, "method": "Learned potentials made this structure. NEP89 quenched the two films, and PET-MAD relaxed them, and then, with every mass set to 25 u, melted the middle of the stack at 5000 K, held it at 3200 K for 4.5 ps, cooled it to 1400 K in 9 ps and then to 100 K, and relaxed it. r²SCAN in our DFT code at 500 eV (PAW, Γ point, dipole correction) then relaxed it for up to 12 steps, towards 0.12 eV/Å. Atoms tagged 0 stayed where the potentials put them, and those tagged 2 moved as one body. The undoped stacks' and crystalline oxides' values were calculated beforehand in our DFT code, with the same PAW files. A threshold shift is the vacuum step of a blank, which is the same stack with a layer of HfO₂, less this stack's. The learned potential is poor for open 4f shells, so it melted Y in place of Tb, and only the DFT relaxation tells the two apart. There Tb is trivalent, with its 4f electrons held in the core, so their levels are left out of the gap.", "check_against_measurements": "This method missed its check: for six elements, differences between mean shifts were 0.32 V off, where 0.25 was allowed and predicting no change gives 0.44. That supports a large change's direction, and not its size. The other quantities are unchecked. No measured shift was compared for Nb. No measured shift was compared for Tb.", "limits": "There is no silicon channel, gate metal or fixed charge, and the layer was put at the interface by hand. The potentials have no explicit long-range electrostatics. PET-MAD's energies favour large dipoles more than r²SCAN's do, so it probably exaggerates differences between layers. The slab's free faces can set its gap. The melt's height is fixed by an assumed volume for each oxide, which the added thickness mostly repeats.", "note": "This is one small glass. Its step scatters from glass to glass by 0.6 to 1.2 V, depending on the layer, so only the mean of many is a prediction. A state's shares are as our DFT code divides it among the atoms, and another division would give other shares.", "caution": "Some of these results are doubtful; see the notes after them.", "zero_of_the_shifts": "The blank only adds HfO₂ to HfO₂, which should shift nothing, yet its vacuum step lies 0.26 ± 0.05 V from that of the stack with no layer, for an unknown cause. So the zero of these shifts is unsure by about that much, and those from the blank were mostly more negative than the measured ones. This layer's mean shift is negative from the blank and positive from the stack with no layer, so the calculation doesn't show which way it moves a threshold.", "threshold_shift_of_all_cells_V": {"mean": -0.138, "standard_error": 0.072, "cells": 128, "mean_from_the_stack_with_no_layer": 0.127}, "r2SCAN": {"vacuum_step_hafnia_less_silica_eV": -2.426, "slab_gap_eV": 3.184, "highest_filled_state_shares": {"O": 0.94, "Si": 0.04, "Hf": 0.0, "Tb": 0.01, "Nb": 0.0}, "lowest_empty_state_shares": {"O": 0.35, "Si": 0.0, "Hf": 0.09, "Tb": 0.0, "Nb": 0.57}, "threshold_shift_V": 0.803, "largest_force_left_eV_per_angstrom": 0.106, "dopants": {"Nb": {"effective_coordination_number": 4.44, "oxygen_bond_angstrom": 1.917, "share_of_its_oxygens_on_Si": 0.06, "share_of_its_oxygens_on_Hf": 0.72}, "Tb": {"effective_coordination_number": 4.69, "oxygen_bond_angstrom": 2.251, "share_of_its_oxygens_on_Si": 0.47, "share_of_its_oxygens_on_Hf": 0.35}}, "Si_O_Si_bridges": 43, "oxygens_on_one_Si": 9, "O_O_bonds": 0}, "structure_from_the_learned_potentials": {"cell_angstrom": [10.5, 10.5, 30.0], "elements": "O Si O Si O O O Si Si Si Si O O O O O O O Si O O O O O O O O Si Si O O O Si Si Si Si O O O O O Si O Si Si O O Si O O O Si Si Si O O Si O O O O O O O O O O Si Si O O Si O O O O Hf O Hf O Hf O O O O O O O Hf O O O O Hf O Hf Hf Hf Hf Hf O O O O O O O O Hf Hf O O O O O O O O Hf Hf O O Hf O Hf O O Hf O Hf O Hf O O Hf O Hf O Hf Hf O Hf O O Tb O O Nb O O O O Nb O O Tb Tb O O Nb Tb O O O O O Nb O", "tags": "111000110111011110001100110111010010110011110001111000000001000001000001122112111111121221121221221122221211112111222112122222222112112122121122111111111111111111111111", "positions_angstrom": [[9.843, 3.421, 10.828], [5.843, 4.335, 13.317], [6.235, 2.852, 9.543], [8.991, 2.382, 6.596], [5.299, 9.043, 7.496], [9.316, 6.219, 5.51], [2.255, 0.57, 13.168], [9.48, 1.944, 11.33], [4.609, 7.704, 8.078], [1.202, 6.671, 12.388], [7.409, 1.852, 13.631], [2.261, 10.001, 10.673], [9.418, 9.768, 7.858], [0.412, 1.198, 11.229], [7.082, 5.358, 9.995], [2.238, 7.488, 11.37], [4.432, 4.983, 9.82], [3.86, 3.095, 8.384], [1.38, 1.75, 6.955], [6.755, 5.609, 5.503], [1.066, 5.144, 11.857], [4.234, 7.921, 9.655], [10.026, 8.776, 5.509], [5.055, 3.831, 6.244], [7.032, 3.431, 13.971], [8.365, 1.323, 10.337], [8.08, 2.36, 7.95], [3.379, 8.555, 10.92], [0.378, 4.61, 10.5], [8.065, 8.713, 11.969], [10.437, 7.407, 7.708], [8.817, 1.893, 12.798], [5.292, 5.45, 6.176], [2.692, 6.386, 6.527], [2.744, 0.987, 9.71], [8.342, 5.941, 9.136], [4.454, 8.956, 12.008], [9.83, 5.65, 9.777], [0.071, 2.704, 6.869], [8.96, 0.892, 5.892], [1.732, 4.208, 9.685], [1.267, 0.088, 12.049], [10.162, 7.142, 12.278], [9.623, 8.568, 11.741], [9.948, 10.167, 6.36], [8.339, 5.241, 7.695], [8.464, 3.611, 5.677], [7.318, 1.697, 9.182], [0.149, 9.557, 12.554], [7.631, 0.735, 18.8], [8.145, 9.69, 20.671], [4.161, 2.634, 6.862], [5.199, 0.071, 8.01], [8.218, 5.172, 6.076], [0.951, 0.298, 6.357], [2.693, 2.35, 6.19], [10.4, 7.28, 6.077], [2.547, 5.174, 7.62], [3.906, 0.121, 8.989], [10.141, 8.754, 10.17], [8.208, 7.57, 8.977], [5.4, 6.366, 7.543], [3.919, 6.022, 5.493], [6.625, 0.3, 8.718], [1.715, 1.569, 8.519], [3.253, 1.914, 10.883], [4.995, 1.237, 6.884], [9.597, 8.398, 8.708], [3.162, 4.442, 8.948], [3.12, 7.67, 7.421], [1.366, 6.71, 5.676], [5.878, 4.28, 10.225], [5.471, 2.534, 20.746], [1.811, 9.777, 24.502], [1.812, 6.279, 24.507], [3.13, 2.572, 17.538], [9.36, 4.265, 20.31], [1.809, 2.776, 24.503], [4.84, 8.034, 16.686], [0.348, 8.113, 18.746], [4.024, 1.154, 20.436], [5.612, 6.626, 20.867], [5.59, 4.148, 17.857], [1.98, 4.66, 18.949], [9.319, 6.72, 16.683], [4.216, 4.529, 22.493], [7.474, 4.897, 19.538], [9.466, 4.534, 22.492], [2.962, 8.027, 24.078], [6.385, 9.311, 17.202], [5.306, 9.78, 20.816], [9.469, 8.026, 22.494], [4.996, 7.888, 18.864], [2.958, 1.027, 24.076], [6.737, 1.029, 22.69], [6.586, 2.667, 18.925], [0.376, 9.777, 22.973], [5.627, 6.278, 22.978], [9.445, 8.074, 20.311], [3.874, 7.996, 20.504], [9.463, 1.033, 22.49], [1.491, 4.529, 22.688], [9.502, 9.781, 24.441], [9.5, 2.781, 24.443], [4.302, 5.217, 19.438], [9.504, 6.278, 24.449], [6.164, 1.092, 12.979], [2.525, 6.608, 20.838], [9.152, 0.986, 20.4], [2.887, 4.627, 20.72], [6.741, 4.53, 22.687], [1.754, 0.668, 17.332], [10.071, 4.06, 18.441], [2.836, 9.831, 19.967], [4.212, 1.028, 22.493], [7.063, 6.278, 24.506], [4.253, 9.78, 24.451], [10.374, 1.063, 18.815], [3.555, 4.52, 17.618], [8.208, 1.029, 24.075], [0.167, 9.792, 20.756], [4.253, 6.276, 24.446], [8.212, 8.028, 24.077], [1.496, 8.028, 22.687], [2.959, 4.526, 24.077], [7.06, 2.78, 24.504], [6.743, 8.027, 22.689], [5.623, 2.78, 22.977], [7.062, 9.777, 24.504], [6.636, 9.501, 19.255], [9.023, 9.676, 16.986], [5.624, 9.777, 22.978], [2.746, 2.598, 20.532], [0.036, 2.764, 20.931], [0.373, 2.779, 22.974], [8.058, 2.672, 20.374], [8.21, 4.529, 24.076], [1.487, 1.028, 22.686], [0.964, 2.719, 17.577], [0.375, 6.28, 22.977], [7.774, 7.729, 19.137], [1.154, 9.93, 18.858], [4.218, 8.034, 22.496], [4.25, 2.778, 24.445], [0.505, 5.931, 17.669], [5.016, 1.037, 18.558], [7.594, 8.173, 14.898], [8.621, 1.118, 16.689], [4.383, 3.884, 13.94], [5.753, 3.852, 11.767], [4.226, 1.048, 15.338], [7.716, 2.627, 17.263], [3.716, 0.741, 16.99], [7.808, 1.048, 15.025], [10.107, 6.182, 20.666], [3.722, 6.05, 14.401], [6.272, 8.222, 13.069], [1.838, 6.67, 13.84], [10.187, 1.979, 16.241], [8.041, 8.039, 16.605], [4.067, 1.705, 12.966], [3.426, 9.365, 17.201], [6.452, 6.674, 17.178], [1.589, 4.352, 16.53], [5.851, 5.951, 13.378], [3.66, 6.263, 16.633], [6.107, 5.999, 18.996], [4.734, 7.982, 14.76]]}, "structure_after_r2SCAN": {"cell_angstrom": [10.5, 10.5, 30.0], "elements": "O Si O Si O O O Si Si Si Si O O O O O O O Si O O O O O O O O Si Si O O O Si Si Si Si O O O O O Si O Si Si O O Si O O O Si Si Si O O Si O O O O O O O O O O Si Si O O Si O O O O Hf O Hf O Hf O O O O O O O Hf O O O O Hf O Hf Hf Hf Hf Hf O O O O O O O O Hf Hf O O O O O O O O Hf Hf O O Hf O Hf O O Hf O Hf O Hf O O Hf O Hf O Hf Hf O Hf O O Tb O O Nb O O O O Nb O O Tb Tb O O Nb Tb O O O O O Nb O", "tags": "111000110111011110001100110111010010110011110001111000000001000001000001122112111111121221121221221122221211112111222112122222222112112122121122111111111111111111111111", "positions_angstrom": [[9.854, 3.448, 10.782], [5.862, 4.606, 13.309], [6.256, 2.84, 9.627], [8.991, 2.382, 6.596], [5.299, 9.043, 7.496], [9.316, 6.219, 5.51], [2.333, 0.749, 13.172], [9.483, 1.994, 11.332], [4.609, 7.704, 8.078], [1.188, 6.732, 12.37], [7.427, 2.111, 13.663], [2.291, 10.072, 10.696], [9.418, 9.768, 7.858], [0.412, 1.244, 11.295], [7.095, 5.352, 10.004], [2.215, 7.52, 11.323], [4.446, 4.996, 9.788], [3.86, 3.095, 8.384], [1.38, 1.75, 6.955], [6.755, 5.609, 5.503], [1.041, 5.195, 11.869], [4.229, 7.934, 9.651], [10.026, 8.776, 5.509], [5.055, 3.831, 6.244], [7.067, 3.705, 13.93], [8.391, 1.325, 10.344], [8.08, 2.36, 7.95], [3.368, 8.585, 10.897], [0.381, 4.649, 10.496], [8.176, 8.948, 11.957], [10.437, 7.407, 7.708], [8.802, 2.052, 12.792], [5.292, 5.45, 6.176], [2.692, 6.386, 6.527], [2.768, 1.021, 9.698], [8.342, 5.941, 9.136], [4.437, 8.959, 11.999], [9.833, 5.686, 9.78], [0.071, 2.704, 6.869], [8.96, 0.892, 5.892], [1.745, 4.235, 9.709], [1.35, 0.182, 12.082], [10.146, 7.208, 12.269], [9.713, 8.669, 11.728], [9.948, 10.167, 6.36], [8.339, 5.241, 7.695], [8.464, 3.611, 5.677], [7.334, 1.691, 9.192], [0.301, 9.575, 12.568], [7.76, 1.26, 18.805], [8.297, 10.22, 20.662], [4.161, 2.634, 6.862], [5.199, 0.071, 8.01], [8.218, 5.172, 6.076], [0.951, 0.298, 6.357], [2.693, 2.35, 6.19], [10.4, 7.28, 6.077], [2.547, 5.174, 7.62], [3.906, 0.121, 8.989], [10.193, 8.777, 10.147], [8.208, 7.57, 8.977], [5.4, 6.366, 7.543], [3.919, 6.022, 5.493], [6.625, 0.3, 8.718], [1.715, 1.569, 8.519], [3.282, 1.987, 10.841], [4.995, 1.237, 6.884], [9.597, 8.398, 8.708], [3.162, 4.442, 8.948], [3.12, 7.67, 7.421], [1.366, 6.71, 5.676], [5.876, 4.296, 10.232], [5.634, 3.066, 20.762], [1.957, 10.326, 24.505], [1.958, 6.828, 24.509], [3.286, 3.099, 17.45], [9.534, 4.814, 20.289], [1.956, 3.325, 24.505], [4.958, 8.524, 16.668], [0.51, 8.65, 18.746], [4.187, 1.687, 20.436], [5.748, 7.184, 20.882], [5.752, 4.69, 17.877], [2.128, 5.162, 18.949], [9.42, 7.231, 16.698], [4.362, 5.078, 22.496], [7.646, 5.485, 19.577], [9.612, 5.084, 22.494], [3.108, 8.577, 24.081], [6.504, 9.81, 17.203], [5.467, 10.31, 20.816], [9.616, 8.576, 22.496], [5.141, 8.392, 18.862], [3.105, 1.576, 24.078], [6.883, 1.579, 22.692], [6.732, 3.191, 18.922], [0.522, 10.326, 22.976], [5.773, 6.828, 22.98], [9.601, 8.608, 20.299], [4.029, 8.52, 20.508], [9.609, 1.582, 22.493], [1.637, 5.078, 22.691], [9.648, 10.33, 24.444], [9.646, 3.33, 24.445], [4.465, 5.712, 19.475], [9.65, 6.828, 24.451], [6.175, 1.3, 13.076], [2.676, 7.139, 20.847], [9.288, 1.525, 20.395], [3.021, 5.156, 20.722], [6.887, 5.079, 22.69], [1.908, 1.202, 17.386], [10.24, 4.622, 18.422], [2.989, 10.37, 19.989], [4.358, 1.577, 22.495], [7.209, 6.827, 24.508], [4.399, 10.329, 24.453], [10.481, 1.594, 18.797], [3.705, 5.028, 17.645], [8.354, 1.578, 24.077], [0.314, 10.344, 20.76], [4.399, 6.825, 24.449], [8.358, 8.577, 24.08], [1.642, 8.577, 22.689], [3.105, 5.075, 24.079], [7.206, 3.33, 24.506], [6.889, 8.576, 22.691], [5.769, 3.329, 22.979], [7.208, 10.326, 24.506], [6.785, 10.002, 19.248], [9.144, 10.192, 17.016], [5.77, 10.327, 22.98], [2.9, 3.115, 20.517], [0.196, 3.317, 20.928], [0.52, 3.328, 22.976], [8.223, 3.226, 20.344], [8.356, 5.078, 24.079], [1.634, 1.577, 22.689], [1.111, 3.253, 17.542], [0.522, 6.829, 22.98], [7.926, 8.251, 19.133], [1.302, 10.466, 18.88], [4.364, 8.583, 22.498], [4.396, 3.327, 24.448], [0.682, 6.483, 17.589], [5.156, 1.598, 18.556], [7.684, 8.656, 14.893], [8.775, 1.64, 16.735], [4.416, 4.232, 13.997], [5.668, 3.99, 11.804], [4.319, 1.475, 15.326], [7.919, 3.186, 17.306], [3.854, 1.239, 16.997], [7.877, 1.475, 15.125], [10.262, 6.732, 20.687], [3.791, 6.422, 14.402], [6.354, 8.497, 13.025], [1.83, 6.804, 13.821], [10.335, 2.49, 16.227], [8.164, 8.563, 16.59], [4.086, 2.012, 12.949], [3.55, 9.861, 17.215], [6.579, 7.183, 17.176], [1.751, 4.873, 16.502], [5.926, 6.223, 13.315], [3.756, 6.774, 16.671], [6.254, 6.518, 18.993], [4.848, 8.346, 14.76]]}, "notes_on_the_results": {"known_limit": "Where our DFT code holds a lanthanide's 4f shell in the core, it uses pslibrary's PAW files with an added f projector. That projector was set by agreement with VASP, so a repeat in VASP isn't wholly independent. "}, "run_times": ["melt and quench of 2 cells with the learned potential PET-MAD, 64 runs (168 atoms): 2,110 to 5,756 s each on 4 vCPUs (AMD EPYC, Intel Xeon).", "r²SCAN relaxation in our DFT code, 128 runs (168 atoms): 141 to 1,227 s each on 16 vCPUs (AMD EPYC, Intel Xeon).", "HSE06 single point in our DFT code, 4 runs (168 atoms): 643 to 1,823 s each on 16 vCPUs (AMD EPYC, Intel Xeon)."]}